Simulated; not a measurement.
{"subject": "A step of wet etching: the Si–Ge bond of SiH₂(GeH₃)–GeH₃, attacked in water by water, helped by ethylenediamine, with 3 further water molecules", "context": "The cluster is a free molecule that stands for one site of SiGe, with no lattice to hold it. The etchant is met in amine etchants and strippers. Clusters and etchants are crossed systematically, so this needn't be a workable etch, and one step's rate isn't a film's etch rate.", "cluster_smiles": "[GeH3][SiH2:1][GeH3:2]", "etchant_smiles": "[OH2:3].NCCN", "numbered_atoms": "1 is the centre, 2 leaves it, and 3 or an atom like it attacks. Protons on N, O, S and halogens are free to move, so the names are of the starting forms.", "total_charge": 0, "method": {"search": "A learned potential (OrbMol-v2), with a correction for the solvent that we fitted to DFT, searched at random for the complexes, intermediates and saddles, with protons passing directly or by way of the other molecules. It kept only paths on which the named etchant breaks the named bond, though a water may bind the centre too, and which leave the cluster's other bonds whole. So an attack by another of the molecules, on another bond or on a capping group may be faster. Most of that search ran on a quicker network that we taught to copy the potential, which then refined the lowest. All structures are closed shells, so no path by way of radicals, or of the solid's own electrons and holes, was searched.", "structures_and_vibrations": "B3LYP-D4 in PySCF, in a C-PCM continuum of water with SMD's radii (but at least 2 Å for metals), then converged the lowest candidates, followed each saddle downhill to both its ends by relaxations in short steps, and gave the vibrations, by differences of its forces. Its basis is def2-SVP on H to F, and def2-TZVP on heavier atoms without the main groups' f functions, with diffuse functions on N, chalcogens and halogens. Every structure, vibration and energy here is from DFT or beyond. ", "energies": "Final energies are single points by PySCF, in the def2-TZVPD basis with density fitting, in SMD's continuum of water at 25 °C, with SMD18's radii for Br and I and at least 2 Å for each metal. Elements past Kr have def2's scalar-relativistic core potentials, and there is no other relativity, no spin–orbit coupling and no counterpoise correction. The second continuum is C-PCM, with 1.2 times the van der Waals radii (1.32 Å for H, and at least 2.4 Å for metals) and no surface tensions. The values in a vacuum are on the same structures. There most ions with two or more negative charges don't bind their last electrons, which only the basis holds in. CCSD(T) is a composite estimate of its basis limit in a vacuum, with ωB97M-V's solvation energy added: Hartree–Fock in quadruple zeta, MP2's correlation extrapolated from triple and quadruple zeta (both by PySCF), and Psi4's DLPNO-CCSD(T) less its local MP2 in triple zeta, with its normal cut-offs, but for a tight one on pairs and looser ones on triples. The bases are jun-cc-pV(n+d)Z for H, B to F and Al to Cl, cc-pwCVnZ for the d block, and aug-cc-pwCVnZ less its highest diffuse shell for the heavier p block, with core potentials from Cu on. The d block's outer cores and the heavier p block's d shells are correlated, and other cores are frozen. On 14 small reactions of ours, the local approximation was 0.014 eV (0.6% of their mean size) from canonical CCSD(T) on average, and at most 0.04 eV (3%), and bound every complex a little too weakly.", "charges_and_bond_orders": "Charges, Wiberg's bond orders (both in intrinsic atomic orbitals) and frontier levels are ωB97M-V's in SMD. Atoms are numbered by their lines in that point's own structure, and angles are in degrees.", "free_energies": "A free energy adds to each method's energy the zero-point and thermal terms of a rigid rotor and harmonic oscillator, with Grimme's free-rotor entropy for soft modes, at 1 mol/L. Each state is the lowest arrangement that was found for it, with no symmetry number or entropy of conformers, so values are for one bond. Changes of conformer and of hydrogen bonds, the moves of protons away from an intermediate's centre or within the reactants' and products' complexes, and a metal's uptake of water are all taken to be fast.", "barriers_and_rates": "The barrier is the largest rise in free energy along the path, from the separate reactants, their complex, or any intermediate that is reached before that rise's top. B3LYP-D4, with estimated thermal terms, judges which minima off the path are so reached. But where such a minimum seemed deep enough to raise the barrier, and its way in lay within about 30 kJ/mol of that top, ωB97M-V at 25 °C settles it for all methods. Every method's barrier is along the path that is lowest by ωB97M-V, which needn't be its own lowest. Rates are Eyring's, with no tunnelling or recrossing. The continuum is that of pure water at 25 °C at every temperature, which is a rough stand-in for a hot or concentrated bath, and its own entropy is counted in the energy. Bringing molecules together costs a gas's entropy here, so a barrier from the separate reactants probably grows too fast with temperature, by roughly 15 kJ/mol in 100 K, and these rates give no reliable activation energy."}, "known_errors": "These calculations missed their check against measurements, in every method. On 31 measured rates of molecules in water, ωB97M-V's barriers are 13 kJ/mol (17%) off on average, which is over a hundredfold in rate. It orders 49 of 53 clearly different pairs of molecules' rates rightly, but its differences are about as far off as the measured ones are large. Against 19 etch rates of Si, Ge and their compounds, each taken as one site's barrier, it's 27 kJ/mol (30%) off, and orders only 16 of 21 clear pairs rightly, so it doesn't predict selectivities. Its 22 activation energies are 30 kJ/mol (51%) too low on average. No molecule tested an oxidation, fluoride's attack on Si, or any bond of Si or Ge but Si–O, and nothing tested HfO₂, ZrO₂, a low-k film or any III–V compound but AlN. For bonds of Ge, ωB97M-V rightly makes SiGe slower than Si in TMAH, but with a barrier 40 kJ/mol (46%) too high. That of Ge in H₂O₂ is 57 (83%) too high, which wrongly makes it slower than Si there, though it really etches far faster. Water's own path also runs in such a bath, so a barrier above water's doesn't mean that this etchant slows the step. In our own tests, three new searches in place of the one, with an earlier and less thorough way of following them up, moved 102 barriers by 4 kJ/mol (6%) on average, 13 of them by over 10, and by at most 26. Converging and vibrating the structures again in a triple-zeta basis on every atom moved 21 smaller cases' barriers by 1.2 kJ/mol (1.4%) on average, and by at most 4. The forces leave out the grid's response. Adding it, on a finer grid, moved 34 structures' free energies by 0.3 kJ/mol on average (0.4% of a typical barrier), and by at most 3.", "separate_reactants": {"about": "The zero of every level is the cluster alone at 1 mol/L, and the etchant together with its waters at 1 mol/L, each in the continuum.", "cluster": {"centre": "Si2", "centre's_charge": 0.28, "centre's_neighbours": [{"atoms": "Si2–Ge3", "group": "GeH₃, which leaves", "length_ang": 2.39, "bond_order": 1.0, "charge": 0.23}, {"atoms": "Si2–Ge1", "group": "GeH₃", "length_ang": 2.391, "bond_order": 1.0, "charge": 0.23, "angle_from_the_leaving_atom": 111}, {"atoms": "Si2–H7", "group": "H", "length_ang": 1.488, "bond_order": 0.96, "charge": -0.12, "angle_from_the_leaving_atom": 110}, {"atoms": "Si2–H8", "group": "H", "length_ang": 1.488, "bond_order": 0.96, "charge": -0.12, "angle_from_the_leaving_atom": 109}], "highest_filled_eV": -9.557, "lowest_empty_eV": 1.316}, "etchant_with_its_waters": {"molecules": "C₂H₈N₂ + 4 H₂O", "highest_filled_eV": -9.673}}, "mechanism": "associative: the centre takes a new group, and the bond breaks afterwards", "lowest_path_found": [{"point": "the reactants' complex", "molecules": "C₂H₈N₂ + Ge₂SiH₈ + 4 H₂O", "free_energy_at_25_C_kJ_per_mol": {"ωB97M-V": 22.7, "PBE0-D3(BJ)": 20.5, "r²SCAN-D4": 25.2, "LC-ωPBE-D3(BJ)": 19.9, "ωB97M-V in C-PCM": 34.6}, "energy_without_thermal_terms_by_ωB97M-V_kJ_per_mol": -28.9, "centre": "Si2", "centre's_charge": 0.27, "centre's_neighbours": [{"atoms": "Si2–Ge3", "group": "GeH₃, which leaves", "length_ang": 2.389, "bond_order": 1.0, "charge": 0.23}, {"atoms": "Si2–Ge1", "group": "GeH₃", "length_ang": 2.394, "bond_order": 1.0, "charge": 0.23, "angle_from_the_leaving_atom": 111}, {"atoms": "Si2–H15", "group": "H", "length_ang": 1.488, "bond_order": 0.96, "charge": -0.11, "angle_from_the_leaving_atom": 110}, {"atoms": "Si2–H16", "group": "H", "length_ang": 1.486, "bond_order": 0.96, "charge": -0.12, "angle_from_the_leaving_atom": 109}]}, {"point": "saddle 1", "what": "Between the two ends of its descents, Si2–O4 forms.", "unstable_mode_per_cm": "116i", "that_mode_mostly_changes": ["Si2–O4"], "free_energy_at_25_C_kJ_per_mol": {"ωB97M-V": 69.5, "PBE0-D3(BJ)": 67.7, "r²SCAN-D4": 66.2, "LC-ωPBE-D3(BJ)": 68.0, "ωB97M-V in C-PCM": 68.8}, "energy_without_thermal_terms_by_ωB97M-V_kJ_per_mol": 12.8, "centre": "Si2", "centre's_charge": 0.36, "centre's_neighbours": [{"atoms": "Si2–Ge3", "group": "GeH₃, which leaves", "length_ang": 2.385, "bond_order": 0.99, "charge": 0.21}, {"atoms": "Si2–Ge1", "group": "GeH₃", "length_ang": 2.384, "bond_order": 0.98, "charge": 0.22, "angle_from_the_leaving_atom": 117}, {"atoms": "Si2–O4", "group": "OH", "length_ang": 2.388, "bond_order": 0.15, "charge": -0.91, "hydrogen_bonds_accepted": 2, "angle_from_the_leaving_atom": 84}, {"atoms": "Si2–H15", "group": "H", "length_ang": 1.527, "bond_order": 0.85, "charge": -0.22, "angle_from_the_leaving_atom": 97}, {"atoms": "Si2–H16", "group": "H", "length_ang": 1.484, "bond_order": 0.94, "charge": -0.13, "angle_from_the_leaving_atom": 118}]}, {"point": "intermediate 1", "what": "an adduct", "molecules": "Ge₂SiH₉O⁻ + C₂H₉N₂⁺ + 3 H₂O", "free_energy_at_25_C_kJ_per_mol": {"ωB97M-V": 44.5, "PBE0-D3(BJ)": 46.3, "r²SCAN-D4": 45.4, "LC-ωPBE-D3(BJ)": 55.8, "ωB97M-V in C-PCM": 46.2}, "energy_without_thermal_terms_by_ωB97M-V_kJ_per_mol": -12.8, "centre": "Si2", "centre's_charge": 0.7, "centre's_neighbours": [{"atoms": "Si2–Ge3", "group": "GeH₃, which leaves", "length_ang": 2.821, "bond_order": 0.49, "charge": -0.18}, {"atoms": "Si2–Ge1", "group": "GeH₃", "length_ang": 2.385, "bond_order": 0.96, "charge": 0.17, "angle_from_the_leaving_atom": 85}, {"atoms": "Si2–O4", "group": "OH", "length_ang": 1.781, "bond_order": 0.5, "charge": -0.88, "hydrogen_bonds_accepted": 2, "angle_from_the_leaving_atom": 171}, {"atoms": "Si2–H15", "group": "H", "length_ang": 1.478, "bond_order": 0.9, "charge": -0.17, "angle_from_the_leaving_atom": 79}, {"atoms": "Si2–H16", "group": "H", "length_ang": 1.484, "bond_order": 0.91, "charge": -0.16, "angle_from_the_leaving_atom": 84}]}, {"point": "held point 1", "what": "No lower saddle was found for this part, in which Si2–Ge3 breaks. In its place this is the structure relaxed with Si2–Ge3 held apart, from which DFT falls to the bonded side when it's let go.", "force_left_on_that_bond_eV_per_ang": 0.12, "free_energy_at_25_C_kJ_per_mol": {"ωB97M-V": 53.4, "PBE0-D3(BJ)": 64.8, "r²SCAN-D4": 63.5, "LC-ωPBE-D3(BJ)": 73.6, "ωB97M-V in C-PCM": 60.2}, "energy_without_thermal_terms_by_ωB97M-V_kJ_per_mol": -1.4, "centre": "Si2", "centre's_charge": 0.84, "centre's_neighbours": [{"atoms": "Si2–Ge3", "group": "GeH₃, which leaves", "length_ang": 3.906, "bond_order": 0.06, "charge": -0.45}, {"atoms": "Si2–Ge1", "group": "GeH₃", "length_ang": 2.395, "bond_order": 0.97, "charge": 0.18, "angle_from_the_leaving_atom": 76}, {"atoms": "Si2–O4", "group": "OH", "length_ang": 1.695, "bond_order": 0.69, "charge": -0.86, "hydrogen_bonds_accepted": 2, "angle_from_the_leaving_atom": 159}, {"atoms": "Si2–H15", "group": "H", "length_ang": 1.484, "bond_order": 0.92, "charge": -0.15, "angle_from_the_leaving_atom": 87}, {"atoms": "Si2–H16", "group": "H", "length_ang": 1.476, "bond_order": 0.93, "charge": -0.15, "angle_from_the_leaving_atom": 58}]}, {"point": "intermediate 2", "what": "an intermediate with the bond broken and a new group on the centre", "molecules": "C₂H₉N₂⁺ + GeSiH₆O + GeH₃⁻ + 3 H₂O", "free_energy_at_25_C_kJ_per_mol": {"ωB97M-V": 35.2, "PBE0-D3(BJ)": 34.9, "r²SCAN-D4": 30.7, "LC-ωPBE-D3(BJ)": 50.7, "ωB97M-V in C-PCM": 42.1}, "energy_without_thermal_terms_by_ωB97M-V_kJ_per_mol": -18.7, "centre": "Si2", "centre's_charge": 0.89, "centre's_neighbours": [{"atoms": "Si2–Ge3", "group": "GeH₃, which leaves", "length_ang": 6.349, "bond_order": 0, "charge": -0.37}, {"atoms": "Si2–Ge1", "group": "GeH₃", "length_ang": 2.395, "bond_order": 0.96, "charge": 0.17, "angle_from_the_leaving_atom": 110}, {"atoms": "Si2–O10", "group": "OH", "length_ang": 1.65, "bond_order": 0.78, "charge": -0.91, "hydrogen_bonds_accepted": 2, "angle_from_the_leaving_atom": 2}, {"atoms": "Si2–H15", "group": "H", "length_ang": 1.489, "bond_order": 0.91, "charge": -0.18, "angle_from_the_leaving_atom": 112}, {"atoms": "Si2–H16", "group": "H", "length_ang": 1.489, "bond_order": 0.91, "charge": -0.17, "angle_from_the_leaving_atom": 109}]}, {"point": "saddle 2", "what": "Between the two ends of its descents, H21 moves from O4 to Ge3.", "unstable_mode_per_cm": "1351i", "that_mode_mostly_changes": ["O4–H21", "Ge3–H21"], "free_energy_at_25_C_kJ_per_mol": {"ωB97M-V": 47.0, "PBE0-D3(BJ)": 44.2, "r²SCAN-D4": 35.5, "LC-ωPBE-D3(BJ)": 55.1, "ωB97M-V in C-PCM": 46.9}, "energy_without_thermal_terms_by_ωB97M-V_kJ_per_mol": 3.6, "centre": "Si2", "centre's_charge": 0.87, "centre's_neighbours": [{"atoms": "Si2–Ge3", "group": "GeH₃, which leaves", "length_ang": 4.192, "bond_order": 0, "charge": -0.1}, {"atoms": "Si2–Ge1", "group": "GeH₃", "length_ang": 2.394, "bond_order": 0.96, "charge": 0.17, "angle_from_the_leaving_atom": 143}, {"atoms": "Si2–O4", "group": "OH", "length_ang": 1.641, "bond_order": 0.81, "charge": -0.96, "hydrogen_bonds_accepted": 2, "angle_from_the_leaving_atom": 39}, {"atoms": "Si2–H15", "group": "H", "length_ang": 1.492, "bond_order": 0.9, "charge": -0.18, "angle_from_the_leaving_atom": 103}, {"atoms": "Si2–H16", "group": "H", "length_ang": 1.492, "bond_order": 0.9, "charge": -0.18, "angle_from_the_leaving_atom": 79}], "other_changing_bonds": [{"atoms": "Ge3–H21", "length_ang": 1.835, "bond_order": 0.56}, {"atoms": "O4–H21", "length_ang": 1.258, "bond_order": 0.37}]}, {"point": "the products' complex", "molecules": "C₂H₉N₂⁺ + GeSiH₅O⁻ + GeH₄ + 3 H₂O", "free_energy_at_25_C_kJ_per_mol": {"ωB97M-V": -32.5, "PBE0-D3(BJ)": -21.3, "r²SCAN-D4": -31.0, "LC-ωPBE-D3(BJ)": -29.8, "ωB97M-V in C-PCM": -24.0}, "energy_without_thermal_terms_by_ωB97M-V_kJ_per_mol": -84.9, "centre": "Si2", "centre's_charge": 0.9, "centre's_neighbours": [{"atoms": "Si2–Ge3", "group": "GeH₄, which leaves", "length_ang": 4.4, "bond_order": 0, "charge": 0.38}, {"atoms": "Si2–Ge1", "group": "GeH₃", "length_ang": 2.408, "bond_order": 0.92, "charge": 0.13}, {"atoms": "Si2–O4", "group": "O", "length_ang": 1.613, "bond_order": 0.91, "charge": -1.04, "hydrogen_bonds_accepted": 3}, {"atoms": "Si2–H15", "group": "H", "length_ang": 1.498, "bond_order": 0.88, "charge": -0.2}, {"atoms": "Si2–H16", "group": "H", "length_ang": 1.497, "bond_order": 0.88, "charge": -0.19}]}], "barrier": {"at_25_C_kJ_per_mol": {"ωB97M-V": 69.5, "PBE0-D3(BJ)": 67.7, "r²SCAN-D4": 66.2, "LC-ωPBE-D3(BJ)": 73.6, "ωB97M-V in C-PCM": 68.8}, "range_over_the_methods_kJ_per_mol": 7.4, "that_range_as_percent_of_ωB97M-V's_barrier": 11, "by_ωB97M-V_it_runs": "from the separate reactants to saddle 1", "its_parts_by_ωB97M-V_kJ_per_mol": {"energy_in_a_vacuum": -3.1, "the_continuum": 16.0, "zero_point_energy": 3.5, "thermal_enthalpy": 0.5, "minus_T_times_entropy": 52.6}, "the_same_rise_by_the_structures'_B3LYP-D4_kJ_per_mol": 74.4}, "rates": [{"celsius": 25, "barrier_by_ωB97M-V_kJ_per_mol": 69.5, "log10_of_the_rate_per_second_with_1_mol_per_L_of_etchant": {"ωB97M-V": 0.6, "PBE0-D3(BJ)": 0.9, "r²SCAN-D4": 1.2, "LC-ωPBE-D3(BJ)": -0.1, "ωB97M-V in C-PCM": 0.7}, "log10_of_the_dilute_rate_constant_from_the_separate_reactants_by_ωB97M-V_L_per_mol_s": 0.6}, {"celsius": 80, "barrier_by_ωB97M-V_kJ_per_mol": 79.8, "log10_of_the_rate_per_second_with_1_mol_per_L_of_etchant": {"ωB97M-V": 1.1, "PBE0-D3(BJ)": 1.3, "r²SCAN-D4": 1.6, "LC-ωPBE-D3(BJ)": 0.6, "ωB97M-V in C-PCM": 1.2}}], "net_reaction": {"about": "That bond's reaction with the neutral reagent, between separate molecules in the continuum with no explicit water, each at 1 mol/L but for water, which is pure. Against eight measured equilibria, ωB97M-V's net reactions are 28 kJ/mol (109%) too favourable for the four in which HF replaces a borate's OH, and 6 (47%) off on average for the rest.", "smiles": "O + [GeH3][SiH2][GeH3] >> O[SiH2][GeH3] + [GeH4]", "free_energy_at_25_C_kJ_per_mol": {"ωB97M-V": -59.7, "PBE0-D3(BJ)": -43.1, "r²SCAN-D4": -55.2, "LC-ωPBE-D3(BJ)": -50.8, "CCSD(T)": -54.7, "ωB97M-V in C-PCM": -63.8}, "energy_without_thermal_terms_by_ωB97M-V_kJ_per_mol": -42.2}, "other_saddles_or_held_points": {"about": "These are the structures' own B3LYP-D4 energies, with no thermal terms, above the reactants' complex. None is on the paths above.", "list": [{"between": ["intermediate 2", "an intermediate with the bond broken and a new group on the centre"], "is_a_saddle": true, "energy_kJ_per_mol": 3.6, "changing_bonds_ang": ["N–H 1.40", "O–H 1.12"]}, {"between": ["the products' complex", "an intermediate with the bond broken and a new group on the centre"], "is_a_saddle": true, "energy_kJ_per_mol": 24.9, "changing_bonds_ang": ["Ge–H 1.81", "N–H 1.41"]}, {"between": ["the reactants' complex", "intermediate 2"], "is_a_saddle": true, "energy_kJ_per_mol": 66.5, "changing_bonds_ang": ["Si–Ge 2.52", "Si–O 2.03", "N–H 1.36", "O–H 1.16"]}]}, "starts_in_the_search": 10386, "series": ["Si–GeH₃, with H or GeH₃ on the centre, in which what changes is the number of GeH₃ groups on the centre", "Si(GeH₃)–GeH₃, with H or OH on the centre, in which what changes is the number of OH groups on the centre", "Si(GeH₃)–GeH₃, with H or F on the centre, in which what changes is the number of F groups on the centre", "MH₂ with two M′H₃ groups, one of which leaves, in which what changes is the elements M and M′", "SiH₂(GeH₃)–GeH₃ with each etchant"], "structures_ang": {"the separate cluster": ["Ge -1.961 -0.333 0.190", "Si 0.163 0.576 0.803", "Ge 1.845 -0.081 -0.761", "H -2.370 0.162 -1.212", "H -1.897 -1.874 0.157", "H -3.062 0.081 1.189", "H 0.534 0.108 2.167", "H 0.075 2.062 0.844", "H 1.973 -1.617 -0.805", "H 3.225 0.506 -0.394", "H 1.476 0.410 -2.177"], "the reactants' complex": ["Ge -2.117 1.759 1.752", "Si -2.098 -0.634 1.679", "Ge -0.405 -1.527 3.108", "O -0.126 -3.361 -0.709", "N 2.154 -0.030 -0.873", "C 1.266 0.888 -0.148", "C 1.183 2.304 -0.713", "N 0.630 2.324 -2.077", "O -1.672 0.882 -2.306", "O -0.457 -1.573 -2.860", "O 2.192 -2.433 0.370", "H -0.715 2.310 2.074", "H -3.087 2.253 2.846", "H -2.570 2.356 0.403", "H -3.428 -1.155 2.098", "H -1.855 -1.091 0.286", "H -0.267 -3.054 2.934", "H 0.961 -0.882 2.795", "H -0.740 -1.238 4.586", "H 0.697 -3.047 -0.249", "H -0.832 -3.253 -0.055", "H 3.088 0.374 -0.971", "H 1.806 -0.203 -1.819", "H 1.609 0.951 0.897", "H 0.262 0.438 -0.127", "H 0.518 2.896 -0.066", "H 2.185 2.772 -0.667", "H 0.488 3.288 -2.382", "H 1.296 1.920 -2.739", "H -0.837 1.446 -2.203", "H -2.144 0.984 -1.466", "H -0.385 -2.144 -2.064", "H -0.918 -0.754 -2.570", "H 2.102 -2.245 1.317", "H 2.215 -1.520 -0.078"], "saddle 1": ["Ge 0.131 -2.281 2.056", "Si -0.970 -0.312 2.825", "Ge 0.113 1.769 2.391", "O -1.563 -0.216 0.513", "N 2.195 -1.712 -1.769", "C 0.769 -1.789 -2.121", "C 0.202 -0.432 -2.514", "N 0.129 0.503 -1.366", "O -2.937 1.941 0.196", "O -1.394 2.957 -1.812", "O 2.826 0.320 -0.027", "H 1.339 -1.932 1.160", "H 0.686 -3.155 3.213", "H -0.796 -3.194 1.220", "H -0.639 -0.374 4.314", "H -2.451 -0.325 2.913", "H -0.547 2.907 3.212", "H 0.159 2.245 0.928", "H 1.580 1.686 2.886", "H 1.054 0.663 -0.938", "H -2.099 -0.995 0.309", "H 2.752 -1.544 -2.610", "H 2.509 -2.611 -1.397", "H 0.582 -2.484 -2.959", "H 0.218 -2.177 -1.250", "H 0.812 0.029 -3.307", "H -0.819 -0.557 -2.901", "H -0.256 1.423 -1.649", "H -0.543 0.134 -0.587", "H -2.421 1.068 0.358", "H -2.860 2.440 1.023", "H -0.943 3.753 -1.493", "H -1.975 2.672 -1.057", "H 2.649 -0.482 -0.610", "H 2.508 0.061 0.851"], "intermediate 1": ["Ge -0.989 0.526 -3.031", "Si 0.265 -1.134 -1.864", "Ge 2.448 0.617 -2.217", "O -1.029 -2.261 -1.390", "N -1.249 0.315 1.713", "C -0.671 1.557 1.122", "C 0.531 2.077 1.897", "N 1.699 1.194 1.758", "O -0.542 -3.333 1.146", "O -2.998 -0.883 -0.111", "O 1.106 -1.377 2.383", "H -0.468 0.699 -4.478", "H -0.873 1.911 -2.352", "H -2.511 0.222 -3.145", "H 0.651 -0.880 -0.459", "H 1.073 -2.070 -2.683", "H 3.008 1.303 -3.538", "H 2.449 1.911 -1.287", "H 3.821 -0.004 -1.698", "H -3.335 -0.245 -0.759", "H -1.379 -2.829 -2.095", "H -1.703 0.510 2.613", "H -0.527 -0.408 1.889", "H -1.469 2.311 1.105", "H -0.395 1.328 0.085", "H 0.276 2.160 2.966", "H 0.734 3.099 1.532", "H 2.046 1.231 0.795", "H 2.461 1.537 2.347", "H -0.725 -3.008 0.236", "H 0.035 -2.646 1.541", "H -2.339 -1.428 -0.615", "H -1.966 -0.106 1.068", "H 1.421 -0.433 2.180", "H 1.145 -1.463 3.347"], "held point 1": ["Ge -1.358 0.290 -2.985", "Si -0.047 -1.397 -1.903", "Ge 2.450 1.567 -2.387", "O -1.079 -2.488 -1.115", "N -1.168 0.667 1.736", "C -0.347 1.630 0.947", "C 0.938 2.030 1.658", "N 1.915 0.931 1.689", "O 0.279 -3.543 1.097", "O -3.008 -0.846 0.205", "O 0.628 -1.278 2.720", "H -1.331 1.626 -2.221", "H -2.830 -0.187 -3.040", "H -0.892 0.540 -4.433", "H 0.796 -2.146 -2.867", "H 0.772 -0.883 -0.788", "H 3.634 2.505 -2.941", "H 1.694 2.781 -1.655", "H 3.264 1.149 -1.063", "H -2.413 -1.500 -0.220", "H -1.581 -3.119 -1.656", "H -1.614 1.129 2.537", "H -0.590 -0.122 2.117", "H -0.970 2.513 0.753", "H -0.121 1.157 -0.017", "H 0.709 2.332 2.693", "H 1.330 2.923 1.139", "H 2.302 0.793 0.750", "H 2.706 1.192 2.280", "H -0.281 -3.267 0.339", "H -0.263 -4.176 1.592", "H -3.435 -0.391 -0.537", "H -1.918 0.228 1.153", "H 1.240 -0.596 2.315", "H 0.590 -2.047 2.109"], "intermediate 2": ["Ge 2.782 1.795 -2.285", "Si 1.891 2.645 -0.231", "Ge -3.358 -0.575 1.315", "O -1.673 -3.404 0.432", "N -0.440 -0.159 -1.072", "C 0.454 -1.273 -1.431", "C 1.438 -1.639 -0.331", "N 0.767 -2.059 0.935", "O -1.889 3.037 0.795", "O 0.544 1.811 0.231", "O 0.118 0.236 2.434", "H 3.451 0.418 -2.098", "H 1.672 1.637 -3.347", "H 3.845 2.761 -2.855", "H 2.926 2.560 0.836", "H 1.550 4.084 -0.401", "H -4.820 -0.496 1.959", "H -3.506 0.810 0.516", "H -2.645 0.113 2.582", "H 0.457 -1.231 1.502", "H -2.240 -2.607 0.618", "H -0.897 0.198 -1.914", "H -1.201 -0.485 -0.464", "H 1.050 -0.970 -2.303", "H -0.125 -2.166 -1.723", "H 2.056 -2.479 -0.676", "H 2.103 -0.799 -0.088", "H 1.414 -2.592 1.527", "H -2.492 2.270 0.806", "H -1.010 2.641 0.602", "H -1.765 -3.549 -0.523", "H -0.073 -2.660 0.753", "H 0.171 0.986 -0.361", "H -0.853 0.239 2.532", "H 0.298 0.903 1.729"], "saddle 2": ["Ge -0.960 -2.463 2.586", "Si -2.002 -0.437 1.850", "Ge -1.473 2.911 -0.616", "O -0.848 0.622 1.363", "N 1.093 -0.394 -0.397", "C 0.526 -1.390 -1.345", "C -0.532 -0.785 -2.257", "N 0.044 0.152 -3.233", "O 1.857 1.872 -2.106", "O 2.706 -1.264 1.825", "O 1.339 0.842 2.942", "H -1.995 -3.519 3.040", "H -0.014 -2.206 3.781", "H -0.112 -3.103 1.465", "H -2.828 0.108 2.967", "H -2.944 -0.751 0.736", "H -2.039 2.505 -2.029", "H -2.460 4.083 -0.248", "H -0.216 3.756 -1.068", "H 0.347 0.007 0.220", "H -1.152 1.567 0.590", "H 1.544 0.400 -0.890", "H 1.788 -0.822 0.248", "H 0.083 -2.194 -0.743", "H 1.356 -1.815 -1.929", "H -1.065 -1.620 -2.744", "H -1.271 -0.242 -1.648", "H -0.703 0.655 -3.715", "H 0.552 -0.364 -3.955", "H 1.357 2.618 -1.735", "H 1.164 1.323 -2.590", "H 2.301 -2.068 2.186", "H 2.263 -0.522 2.309", "H 1.769 1.693 2.773", "H 0.526 0.840 2.370"], "the products' complex": ["Ge -0.712 -2.953 -0.066", "Si 1.032 -1.950 1.259", "Ge -2.870 -0.223 2.333", "O 1.147 -0.359 1.024", "N 1.619 -0.510 -2.624", "C 0.648 0.501 -3.060", "C 0.321 1.527 -1.985", "N -0.359 0.941 -0.798", "O 0.490 1.446 2.798", "O 3.285 0.327 -0.518", "O -1.035 2.949 1.119", "H -2.119 -2.843 0.568", "H -0.818 -2.296 -1.465", "H -0.466 -4.463 -0.314", "H 2.291 -2.672 0.888", "H 0.762 -2.317 2.685", "H -3.191 1.089 3.072", "H -1.630 -0.875 2.964", "H -2.608 0.074 0.850", "H -1.164 0.365 -1.069", "H -4.069 -1.181 2.455", "H 1.147 -1.259 -2.112", "H 2.040 -0.958 -3.439", "H 1.082 1.057 -3.905", "H -0.294 0.049 -3.425", "H -0.350 2.288 -2.406", "H 1.229 2.026 -1.622", "H -0.711 1.701 -0.176", "H 0.278 0.353 -0.173", "H -0.080 1.013 3.450", "H 0.748 0.714 2.151", "H 2.818 0.074 -1.358", "H 2.585 0.119 0.152", "H -0.561 3.776 0.947", "H -0.486 2.472 1.797"]}, "run_times": ["search by a learned potential (OrbMol-v2) plus a model of solvation (35 atoms): 930 s on 32 vCPUs (AMD EPYC).", "convergence of saddles, with the descents to their ends, by B3LYP-D4 in C-PCM water, in PySCF, 6 runs (35 atoms): 749 to 1,520 s each on 16 vCPUs (AMD EPYC, Intel Xeon).", "relaxation of the lowest candidates by B3LYP-D4 in C-PCM water, in PySCF, 6 runs (35 atoms): 53 to 923 s each on 16 vCPUs (AMD EPYC, Intel Xeon).", "vibrations by B3LYP-D4 in C-PCM water, in PySCF, 7 runs (35 atoms): 901 to 1,562 s each on 32 vCPUs (AMD EPYC, Intel Xeon).", "search by a learned potential (OrbMol-v2) plus a model of solvation, 2 runs (11 to 24 atoms): 15 to 1,442 s each on 16 vCPUs (AMD EPYC, Intel Xeon).", "relaxation of the lowest candidates by B3LYP-D4 in C-PCM water, in PySCF, 4 runs (3 to 11 atoms): 17 to 38 s each on 4 vCPUs (AMD EPYC).", "vibrations by B3LYP-D4 in C-PCM water, in PySCF, 4 runs (3 to 11 atoms): 7 to 201 s each on 4 vCPUs (AMD EPYC).", "relaxation of the lowest candidates by B3LYP-D4 in C-PCM water, in PySCF (24 atoms): 288 s on 8 vCPUs (Intel Xeon).", "vibrations by B3LYP-D4 in C-PCM water, in PySCF (24 atoms): 399 s on 16 vCPUs (AMD EPYC).", "search by a learned potential (OrbMol-v2) plus a model of solvation, 3 runs (3 to 9 atoms): 10 to 30 s each on 4 vCPUs (AMD EPYC).", "def2-TZVPD single points in PySCF, in four functionals in SMD water, and in ωB97M-V also in C-PCM and a vacuum, 7 runs (35 atoms): 763 to 1,052 s each on 8 vCPUs (AMD EPYC, Intel Xeon).", "def2-TZVPD single points in PySCF, in four functionals in SMD water, and in ωB97M-V also in C-PCM and a vacuum, 5 runs (3 to 24 atoms): 18 to 461 s each on 4 vCPUs (AMD EPYC, Intel Xeon)."]}